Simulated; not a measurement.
{"formula": "C20H18N2O2S2", "space_group": "P-1", "property": "effective masses", "method": {"name": "r²SCAN+rVV10 without spin–orbit coupling or phonons, as the bare bands' conductivity masses, averaged over each edge's carriers at 300 K", "program": "The DFT code and BoltzTraP2 26.3.1"}, "notes": ["A carrier's mass is the harmonic mean over directions.", "The distance to the next band is the least at one k-point, among the states within 0.1 eV of the edge.", "A density-of-states mass gives the effective density of states at 300 K, and can lie under the conductivity mass where a band isn't parabolic.", "Coordinates of k are in the reciprocal axes of the conventional cell."], "caution": "The crystal's structure or ground state is in some doubt; see the notes after the results.", "structure": {"cell": {"a": 3.771, "b": 9.304, "c": 11.843, "alpha": 94.24, "beta": 97.56, "gamma": 96.13}, "sites": [["C", "2i", 0.0056, 0.4069, 0.3556], ["C", "2i", 0.0324, 0.2858, 0.282], ["C", "2i", 0.03, 0.9149, 0.594], ["C", "2i", 0.1118, 0.5452, 0.327], ["C", "2i", 0.1642, 0.3033, 0.1774], ["C", "2i", 0.195, 0.1436, 0.5029], ["C", "2i", 0.2427, 0.0638, 0.6002], ["C", "2i", 0.2419, 0.5632, 0.224], ["C", "2i", 0.2633, 0.4436, 0.149], ["C", "2i", 0.3552, 0.2146, 0.9674], ["H", "2i", 0.0853, 0.6403, 0.3825], ["H", "2i", 0.1115, 0.609, 0.5668], ["H", "2i", 0.1548, 0.2734, 0.9216], ["H", "2i", 0.2567, 0.9206, 0.7549], ["H", "2i", 0.3496, 0.2493, 0.5072], ["H", "2i", 0.332, 0.6717, 0.2045], ["H", "2i", 0.3675, 0.4594, 0.0694], ["H", "2i", 0.3966, 0.1205, 0.9123], ["H", "2i", 0.3895, 0.7163, 0.0094], ["O", "2i", 0.4503, 0.1062, 0.6892], ["N", "2i", 0.0873, 0.8548, 0.693], ["S", "2i", 0.2048, 0.1445, 0.0924]], "relaxed_in": "r²SCAN+rVV10", "starting_structure": "a measured one from the Crystallography Open Database"}, "values": {"electron_mass_mₑ": 7.3, "electron_masses_by_direction_mₑ": {"at 10° from a": 4.0, "at 12° from the normal to the ab plane": 8.3, "at 9° from the normal to the ac plane": 24}, "electron_density_of_states_mass_mₑ": 5.2, "effective_density_of_conduction_states_at_300_K_per_cm3": 3e+20, "conduction_bottom_at": "Γ", "distance_to_the_next_conduction_band_eV": 1.87, "hole_mass_mₑ": 3.5, "hole_masses_by_direction_mₑ": {"at 32° from the normal to the bc plane": 2.0, "at 13° from [10−1]": 3.3, "at 5° from the normal to the ac plane": 19}, "hole_density_of_states_mass_mₑ": 3.6, "effective_density_of_valence_states_at_300_K_per_cm3": 1.7e+20, "valence_top_at": "zone-boundary point k = (0, 0.5, 0)", "distance_to_the_next_valence_band_eV": 0.03}, "ground_state": {"method": "r²SCAN+rVV10", "program": "dft", "energy_above_hull_meV_per_atom": 196, "magnetic_order": "none"}, "notes_on_the_results": {"notes": ["The remaining notes are on the crystal's structure and ground state.", "In our tests on crystals of molecules, so narrow a gap in r²SCAN+rVV10 was typically 25 to 40% narrower than HSE06's, which may itself be too narrow."], "on_the_method": {"known_error": "We have no test on crystals of molecules or on bands as narrow as its electrons' and holes', whose masses depend strongly on the functional, and whose real carriers often hop as small polarons."}}, "run_times": {"this_property": ["r²SCAN+rVV10 single point with band energies, 5 runs (44 atoms, 24 k-points): from 12 s (bands at 67 k-points) to 37 s (bands at 320 k-points) on 16 vCPUs (AMD EPYC), summing to 2.0 min.", "BoltzTraP2, band interpolation and Boltzmann transport (44 atoms, 3 bands, 434 irreducible k-points): 4 s on 4 vCPUs (Intel Xeon).", "Together these used 32 vCPU-minutes."]}}